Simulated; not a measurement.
{"formula": "Na2MnNpSe4", "space_group": "P2/m", "property": "band gap", "method": {"name": "HSE06, without phonons or spin–orbit coupling", "program": "dft", "known_error": "We have no test on such magnets, and in our tests on four magnetic dioxides of actinides HSE06 missed the measured gap by 0.3 eV on average."}, "notes": ["Whether the gap is direct is judged in the zone of the magnetic cell, which is twice as large as the crystal's primitive cell and folds its bands.", "Spin–orbit coupling, which is left out, splits a partly filled f shell, and may change this gap markedly.", "The remaining notes are on the crystal's structure and ground state.", "A partly filled 5f shell has several states in r²SCAN, and a calculation can end in one that is up to 0.1 eV per atom above the lowest, with another gap and another ranking of the magnetic orders.", "The ground state's moments on neptunium are the spins alone, without the orbital moments that spin–orbit coupling brings. The real moments on neptunium, and their order, may be quite different, or they may vanish.", "r²SCAN puts the filled 5f levels of neptunium too high and the empty ones too low, so the real gap may be much wider than r²SCAN's.", "r²SCAN can choose the wrong magnetic order, or give one to a crystal that really has none."], "caution": "The crystal's structure or ground state is in some doubt; see the notes after the results.", "values": {"band_gap_eV": 1.6, "gap_type": "indirect", "least_direct_gap_eV": 1.66, "band_gap_with_spin_orbit_eV": null}, "structure": {"cell": {"a": 6.888, "b": 4.097, "c": 7.298, "beta": 108.54}, "sites": [["Na", "1a", 0, 0, 0], ["Na", "1e", 0.5, 0.5, 0], ["Mn", "1f", 0, 0.5, 0.5], ["Np", "1g", 0.5, 0, 0.5], ["Se", "2m", 0.2345, 0, 0.7191], ["Se", "2n", 0.2504, 0.5, 0.2695]], "relaxed_in": "r²SCAN", "starting_structure": "a calculated one from the Alexandria database"}, "ground_state": {"method": "r²SCAN", "program": "dft", "energy_above_hull_meV_per_atom": 9, "band_gap_eV": 0.71, "band_gap_with_spin_orbit_eV": 0.69, "magnetic_order": "antiferromagnetic"}, "notes_on_the_results": {"notes": ["HSE06 with spin–orbit coupling isn't set up here for magnets. The change that the coupling makes in r²SCAN would leave a gap of 1.58 eV, but what it does to this partly filled shell there needn't hold in HSE06.", "The remaining notes are on the crystal's structure and ground state.", "In its magnetic order, a distortion shifts atoms by up to 0.02 Å, which is averaged out in the structure that is given."]}, "run_times": {"this_property": ["HSE06 single point with band energies, 2 runs (16 atoms, 24 k-points, bands at 5 k-points, spin-polarised): 8.1 to 10 min each on 16 vCPUs.", "PBEsol+U single point, 3 runs (16 atoms, 9 k-points, spin-polarised): 34 s to 3.7 min each on 4 vCPUs (Intel Xeon), summing to 5.8 min.", "PBEsol+U search for the lowest filling of the orbitals (16 atoms, 9 k-points, spin-polarised, light settings): 2.3 min on 4 vCPUs (Intel Xeon).", "Together these used 5.5 vCPU-hours."]}}